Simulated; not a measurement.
{"formula": "C12H18Co3N4O18", "space_group": "P-1", "property": "band gap", "method": {"name": "HSE06, without phonons or spin–orbit coupling", "program": "dft", "known_error": "In our tests on 44 magnetic insulators of 3d metals, HSE06 missed the measured gap, mostly an edge of absorption, by 0.7 eV on average, and was usually too wide."}, "notes": ["The least direct gap is taken within one spin.", "HSE06's band edges were sought on its k-mesh, at points where the ground state's bands lie at or near their edges, and where its own levels pointed to a narrower gap. So a place that symmetry doesn't fix is usually taken from those bands, and is only rough.", "Excitations within a partly filled d shell can absorb light far below this gap.", "Coordinates of k are in the reciprocal axes of the conventional cell.", "The remaining notes are on the crystal's structure and ground state.", "r²SCAN+U+rVV10 can choose the wrong magnetic order, or give one to a crystal that really has none."], "caution": "The crystal's structure or ground state is in some doubt; see the notes after the results.", "values": {"band_gap_eV": 3.03, "gap_type": "between opposite spins", "valence_top_at": "zone-boundary point k = (0.5, 0.5, −0.5)", "conduction_bottom_at": "zone-boundary point k = (0, 0.5, 0)", "least_direct_gap_eV": 3.09, "least_direct_gap_at": "near k = (−0.13, 0.29, 0.43)", "sizes_of_the_largest_moments_within_atomic_spheres_μB": {"Co": 2.64}}, "structure": {"cell": {"a": 7.289, "b": 8.883, "c": 9.07, "alpha": 113.23, "beta": 109.11, "gamma": 96.97}, "sites": [["N", "2i", 0.0858, 0.1799, 0.2623], ["N", "2i", 0.097, 0.2762, 0.5493], ["H", "2i", 0.2212, 0.6621, 0.2254], ["H", "2i", 0.2127, 0.8136, 0.176], ["H", "2i", 0.3071, 0.8618, 0.9888], ["H", "2i", 0.326, 0.6027, 0.5109], ["H", "2i", 0.3898, 1.0126, 0.1915], ["H", "2i", 0.3067, 0.9446, 0.6341], ["H", "2i", 0.3868, 0.8767, 0.4916], ["H", "2i", 0.486, 0.2739, 0.9601], ["H", "2i", 0.5187, 0.3775, 0.8609], ["Co", "1a", 0, 0, 0], ["Co", "2i", 0.1135, 0.2511, 0.7758], ["C", "2i", 0.0323, 0.15, 0.381], ["C", "2i", 0.1903, 0.3374, 0.3088], ["C", "2i", 0.1955, 0.4336, 0.591], ["C", "2i", 0.2333, 0.3608, 0.1663], ["C", "2i", 0.2404, 0.5669, 0.7752], ["C", "2i", 0.2477, 0.4734, 0.4741], ["O", "2i", 0.0842, 0.9926, 0.6655], ["O", "2i", 0.1554, 0.2305, 0.015], ["O", "2i", 0.1822, 0.7687, 0.2516], ["O", "2i", 0.1696, 0.517, 0.8633], ["O", "2i", 0.2679, 0.9374, 0.081], ["O", "2i", 0.344, 0.7162, 0.8283], ["O", "2i", 0.3373, 0.5032, 0.2043], ["O", "2i", 0.4174, 0.9013, 0.6127], ["O", "2i", 0.4228, 0.2849, 0.8536]], "relaxed_in": "r²SCAN+U+rVV10 (U = 2.3 eV on Co)", "starting_structure": "a measured one from the Crystallography Open Database"}, "ground_state": {"method": "r²SCAN+U+rVV10", "program": "dft", "energy_above_hull_meV_per_atom": 107, "band_gap_eV": 2.25, "magnetic_order": "ferrimagnetic", "kind_of_order_is_decided_in_this_method": false}, "notes_on_the_results": {"notes": ["The valence top is in the minority spin, and the conduction bottom in the other.", "The remaining notes are on the crystal's structure and ground state.", "The magnetic order is undecided, since the lowest states are too close to rank with confidence."]}, "run_times": {"this_property": ["HSE06 single point with band energies (55 atoms, 3×3×3 k-mesh, bands at 8 k-points, spin-polarised): 3.5 min on 32 vCPUs (Intel Xeon)."]}}